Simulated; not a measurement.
{"formula": "Cd4Al6O12Te", "space_group": "I-43m", "property": "Seebeck coefficient against doping and temperature", "of": {"carriers": "electrons"}, "method": {"name": "Boltzmann equation at a constant relaxation time, on HSE06's bands with spin–orbit coupling, as our own script fitted them to its levels and r²SCAN's", "program": "The DFT code and BoltzTraP2 26.3.1", "known_error": "In our only tests with gaps over 1 eV in r²SCAN, on three oxides and TiCoSb, whose gaps reach 2.2 eV, it fell short of all 14 measured coefficients, typically by a third."}, "notes": ["BoltzTraP2 interpolated the bands from 26 k-points that symmetry leaves distinct, and misses further points near the edges by about 2 meV.", "Each mass is that of one parabolic band with as many electrons and the same conductivity or Seebeck coefficient.", "While one sign of carrier conducts, the coefficient depends on how the relaxation time changes with energy, and not on its length. The second set of values has scattering in proportion to the density of states, which in doped crystals missed measurements by more, nearly always falling short, and sometimes had the wrong sign.", "The highest power factor is sought among the dopings of 10¹⁷ to 10²¹ per cm³ that give the coefficient the carriers' own sign, and leave the Fermi level within 0.5 eV of the gap.", "Doping only moves the Fermi level in the static crystal's bands, which is crude at 10²¹ per cm³. Phonon drag and polarons are left out, and whether the crystal can be so doped or so heated isn't calculated.", "The remaining notes are on the crystal's structure and ground state.", "The gap in r²SCAN is typically 20 to 30% too narrow, by our tests.", "With spin–orbit coupling a gap in r²SCAN is usually too narrow, so it needn't be nearer the real one than the gap without."], "caution": "Some of these results are doubtful; see the notes after them.", "structure": {"cell": {"a": 8.977}, "sites": [["Cd", "8c", 0.1799, 0.1799, 0.1799], ["Al", "12d", 0.25, 0.5, 0], ["O", "24g", 0.1436, 0.1436, 0.4207], ["Te", "2a", 0, 0, 0]], "relaxed_in": "r²SCAN", "starting_structure": "a calculated one from the Materials Project"}, "values": {"net_doping_per_cm3": [1e+18, 1e+19, 1e+20, 1e+21], "seebeck_coefficient_microvolt_per_K": {"300 K": [-361, -175, -50, null], "600 K": [-451, -257, -96, null], "900 K": [-505, -309, -133, null]}, "seebeck_coefficient_with_scattering_by_density_of_states_microvolt_per_K": {"300 K": [-312, -134, -30, null], "600 K": [-401, -210, -61, null], "900 K": [-453, -259, -91, null]}, "conductivity_over_relaxation_time_1e18_per_ohm_m_s": {"300 K": [0.078, 0.77, 7.2, null], "600 K": [0.075, 0.75, 7.0, null], "900 K": [0.073, 0.72, 6.9, null]}, "fermi_level_above_the_conduction_band_bottom_eV": {"300 K": [-0.04, 0.03, 0.21, null], "600 K": [-0.14, -0.01, 0.2, null], "900 K": [-0.26, -0.07, 0.18, null]}, "conductivity_mass_in_electron_masses": {"300 K": [0.36, 0.37, 0.39, null], "600 K": [0.38, 0.38, 0.4, null], "900 K": [0.39, 0.39, 0.41, null]}, "seebeck_mass_in_electron_masses": {"300 K": [0.36, 0.36, 0.37, null], "600 K": [0.36, 0.36, 0.37, null], "900 K": [0.36, 0.36, 0.37, null]}, "highest_power_factor_over_relaxation_time_1e10_W_per_m_K2_s": {"300 K": 2.5, "600 K": 6.8, "900 K": 12}, "doping_at_that_power_factor_per_cm3": {"300 K": 2e+19, "600 K": 5e+19, "900 K": 1e+20}, "seebeck_coefficient_at_that_power_factor_microvolt_per_K": {"300 K": -130, "600 K": -134, "900 K": -136}, "gap_of_these_bands_eV": 3.72}, "ground_state": {"method": "r²SCAN", "program": "dft", "energy_above_hull_meV_per_atom": 0, "magnetic_order": "none"}, "notes_on_the_results": {"notes": ["The bands are r²SCAN's, corrected by a fit to HSE06's own levels at 29 k-points. Near the edges the fit misses a point that is left out of it by about 2 meV, on average.", "The bands have a gap of 3.72 eV, against a gap of 3.01 eV in r²SCAN with spin–orbit coupling.", "Within 0.3 eV of their bottom, the conduction bands have minima at Γ (one valley).", "A null Seebeck coefficient at one doping is where the Fermi level would lie over 0.5 eV beyond the gap, which wasn't calculated."]}, "run_times": {"this_property": ["r²SCAN+SOC single point with band energies, 4 runs (23 atoms, 3×3×3 k-mesh): from 14 s (bands at 4 k-points) to 40 s (bands at 36 k-points) on 16 vCPUs (AMD EPYC), summing to 86 s.", "Gaussian-process model of a hybrid's correction to the bands, 3 runs: 1 to 2 s each on 4 vCPUs (Intel Xeon), summing to 4 s.", "HSE06+SOC single point with band energies, 5 runs (23 atoms, 3×3×3 k-mesh, light settings): from 91 s (bands at 4 k-points) to 2.5 min (bands at 6 k-points) on 32 vCPUs, summing to 9.8 min.", "BoltzTraP2, band interpolation and Boltzmann transport (23 atoms, 20 bands, 26 irreducible k-points): 5 s on 4 vCPUs (Intel Xeon).", "BoltzTraP2, band interpolation and search for valleys (23 atoms, 20 bands, 26 irreducible k-points): 2 s on 4 vCPUs (Intel Xeon).", "Together these used 5.6 vCPU-hours."]}}